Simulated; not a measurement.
{"formula": "MgGaAlTeSe3", "space_group": "P1", "property": "refractive index and optical absorption", "method": {"name": "r²SCAN+rVV10 by independent particles, moved to HSE06's gap, without excitons, local fields, phonons or spin–orbit coupling", "program": "dft", "known_error": "In our tests on 54 crystals with direct gaps over 1.2 eV, it missed the refractive index measured below the gap by 3% on average, while Abbe numbers were about a quarter too high, and absorption near the edge was often only half the measured."}, "notes": ["If p, d or f levels of Te form a band edge, spin–orbit coupling mixes them, which can shrink the spread between polarisations.", "The onsets share the error of HSE06's gap. In our tests on 150 semiconductors to which it gave 1 to 4 eV, HSE06 missed the measured gap by 0.3 eV on average, and was up to about 1 eV too narrow in ionic ones.", "The remaining notes are on the crystal's structure and ground state.", "The gap in r²SCAN+rVV10 is typically 20 to 30% too narrow, by our tests."], "caution": "Some of these results are doubtful; see the notes after them.", "structure": {"cell": {"a": 5.798, "b": 5.914, "c": 6.777, "alpha": 114.26, "beta": 114.51, "gamma": 91.06}, "sites": [["Mg", "1a", 0, 0, 0], ["Ga", "1a", 0.5276, 0.4895, 0.0132], ["Al", "1a", 0.7862, 0.2624, 0.5235], ["Te", "1a", 0.4071, 0.8624, 0.2974], ["Se", "1a", 0.1528, 0.1306, 0.7461], ["Se", "1a", 0.6255, 0.5963, 0.7429], ["Se", "1a", 0.9007, 0.3941, 0.2786]], "relaxed_in": "r²SCAN+rVV10", "starting_structure": "a calculated one from the Open Quantum Materials Database"}, "values": {"refractive_index_at_long_wavelengths": 2.45, "electronic_permittivity": 6.02, "refractive_index_at_589_nm": 2.62, "refractive_index_at_589_nm_by_polarisation": {"at 41° from b": 2.59, "at 49° from a": 2.62, "at 38° from c": 2.66}, "birefringence_at_long_wavelengths": 0.039, "birefringence_at_589_nm": 0.063, "abbe_number": 11, "onset_of_direct_absorption_at_1_per_μm_eV": 3.03, "onset_above_band_gap_eV": 0.19, "onset_of_direct_absorption_at_10_per_μm_eV": 3.42, "direct_absorption_at_589_nm_per_μm": 0, "efficiency_of_an_ideal_solar_cell_0.5_μm_thick_by_direct_absorption_percent": 4.6}, "ground_state": {"method": "r²SCAN+rVV10", "program": "dft", "energy_above_hull_meV_per_atom": 37, "magnetic_order": "none"}, "notes_on_the_results": {"notes": ["Every transition is moved up by 0.40 eV, which makes the least direct gap 2.87 eV, as in HSE06. The band gap in HSE06 is 2.85 eV, and without phonons nothing is absorbed between the two.", "The transition across r²SCAN+rVV10's least direct gap, at Γ, is allowed: its Kane energy 2|p|²/m is 2.34 eV, as a mean over polarisations.", "Some polarisation reaches 1 per μm at 2.89 eV, and at 3.13 eV all of them do, a spread of 0.24 eV. The first polarisation lies at 20° from c and the last nearly perpendicular to the ac plane, 77° apart.", "Up to 10 eV, the mean ε₂, smoothed, has a peak of 11 at 6.1 eV.", "Sunlight (AM1.5G) offers 2.8 mA/cm² above the band gap of 2.85 eV, of which a film 500 nm thick on a mirror, with no reflection at its front, absorbs 2.0. With only the radiative loss of a perfect absorber with that gap, a film's efficiency would be 4.6%.", "Spin–orbit coupling, which is left out, narrows the least direct gap by 0.14 eV, and may move the onsets by as much. The Abbe number would be lower, with the edge so near to blue light."]}, "run_times": {"this_property": ["HSE06 single point with band energies (7 atoms, 4×4×4 k-mesh, bands at 2 k-points): 33 s on 16 vCPUs (AMD EPYC).", "r²SCAN+rVV10 single point with independent-particle optics, 2 runs (7 atoms, 100 k-points): 55 s (1 k-point for the optics, 14 empty bands) and 6.8 min (35 empty bands) on 4 vCPUs (AMD EPYC).", "Together these used 40 vCPU-minutes."]}}